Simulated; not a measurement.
{"formula": "TiPtSi", "space_group": "F-43m", "property": "elastic stiffness", "method": {"name": "r²SCAN, from the stresses under strains of about 1% with the atoms relaxed, at 0 K", "program": "dft", "known_error": "In our tests of r²SCAN on semiconductors and insulators without moments, the bulk modulus was typically 6% from the measured one (167 crystals), and the shear modulus 4%, mostly too high (57)."}, "notes": ["The constants are the independent ones, in Voigt's notation.", "The first three moduli are a polycrystal's, as Hill's means of Reuss's and Voigt's bounds, and they give the sound speeds and the Debye temperature. The hydrostatic bulk modulus is a single crystal's, in the limit of zero pressure. The minimum conductivity is Cahill's estimate of what vibrations alone would carry in the same solid fully disordered, at high temperature, and isn't the crystal's.", "An elastically stable crystal can still have unstable vibrations.", "The values leave out spin–orbit coupling.", "The remaining notes are on the crystal's structure and ground state.", "In an intermetallic compound, boride, carbide or silicide of a transition metal, the gap in r²SCAN can be too wide as well as too narrow.", "With spin–orbit coupling a gap in r²SCAN is usually too narrow, so it needn't be nearer the real one than the gap without."], "caution": "The crystal's structure or ground state is in some doubt; see the notes after the results.", "values": {"bulk_modulus_GPa": 180, "shear_modulus_GPa": 77.6, "young_modulus_GPa": 203, "poisson_ratio": 0.31, "elastically_stable": true, "elastic_constants_GPa": {"C11": 251, "C12": 144, "C44": 100}, "density_g_per_cm3": 8.91, "hydrostatic_bulk_modulus_GPa": 180, "bulk_modulus_bounds_GPa": [180, 180], "shear_modulus_bounds_GPa": [73.9, 81.3], "universal_anisotropy_index": 0.5, "bulk_over_shear_modulus": 2.32, "young_moduli_along_x_y_z_GPa": [145, 145, 145], "linear_compressibilities_along_x_y_z_per_TPa": [1.85, 1.85, 1.85], "longitudinal_sound_speed_km_per_s": 5.64, "transverse_sound_speed_km_per_s": 2.95, "mean_sound_speed_km_per_s": 3.3, "debye_temperature_K": 383, "minimum_lattice_thermal_conductivity_W_per_m_K": 0.98}, "structure": {"cell": {"a": 5.868}, "sites": [["Ti", "4a", 0, 0, 0], ["Pt", "4c", 0.25, 0.25, 0.25], ["Si", "4b", 0.5, 0.5, 0.5]], "relaxed_in": "r²SCAN", "starting_structure": "a calculated one from the Alexandria database"}, "ground_state": {"method": "r²SCAN", "program": "dft", "energy_above_hull_meV_per_atom": 12, "magnetic_order": "none"}, "notes_on_the_results": {"notes": ["The remaining notes are on the crystal's structure and ground state.", "The crystal lies 12 meV per atom above another structure of this formula, one from the Materials Project in space group Pnma."]}, "run_times": {"this_property": ["r²SCAN relaxation in a fixed cell for the elastic constants, 2 runs (3 atoms, 7×7×7 k-mesh, 4 steps): 10 s each on 4 vCPUs (AMD EPYC)."]}}